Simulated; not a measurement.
{"formula": "NaPuMoO4(SO4)", "space_group": "I-4", "property": "band gap", "method": {"name": "HSE06, without phonons or spin–orbit coupling", "program": "dft", "known_error": "We have no test on such magnets, and in our tests on four magnetic dioxides of actinides HSE06 missed the measured gap by 0.3 eV on average."}, "notes": ["Spin–orbit coupling, which is left out, splits a partly filled f shell, and may change this gap markedly.", "The remaining notes are on the crystal's structure and ground state.", "A partly filled 5f shell has several states in r²SCAN, and a calculation can end in one that is up to 0.1 eV per atom above the lowest, with another gap and another ranking of the magnetic orders.", "r²SCAN puts the filled 5f levels of plutonium too high and the empty ones too low, so the real gap may be much wider than r²SCAN's, as it was by 1.5 to 2 eV in our tests of three dioxides.", "r²SCAN can choose the wrong magnetic order, or give one to a crystal that really has none."], "caution": "The crystal's structure or ground state is in some doubt; see the notes after the results.", "structure": {"cell": {"a": 5.123, "c": 11.654}, "sites": [["Na", "2a", 0, 0, 0], ["Pu", "2c", 0, 0.5, 0.25], ["Mo", "2b", 0, 0, 0.5], ["S", "2d", 0, 0.5, 0.75], ["O", "8g", 0.126, 0.2601, 0.4164], ["O", "8g", 0.1297, 0.7025, 0.8215]], "relaxed_in": "r²SCAN", "starting_structure": "a calculated one from the Open Quantum Materials Database"}, "values": {"band_gap_eV": 2.79, "gap_type": "direct", "valence_top_at": "Γ", "conduction_bottom_at": "Γ", "least_direct_gap_eV": 2.79, "band_gap_with_spin_orbit_eV": null}, "ground_state": {"method": "r²SCAN", "program": "dft", "energy_above_hull_meV_per_atom": 4, "band_gap_eV": 0.51, "band_gap_with_spin_orbit_eV": 0.44, "magnetic_order": "ferromagnetic", "kind_of_order_is_decided_in_this_method": false}, "notes_on_the_results": {"notes": ["Both edges belong to the majority spin.", "HSE06 with spin–orbit coupling isn't set up here for magnets. The change that the coupling makes in r²SCAN would leave a gap of 2.72 eV, but what it does to this partly filled shell there needn't hold in HSE06.", "The remaining notes are on the crystal's structure and ground state.", "The ground state's moments on plutonium are the spins alone, without the orbital moments that spin–orbit coupling brings. The real moments on plutonium, and their order, may be quite different, or they may vanish.", "The magnetic order is undecided, since the lowest states are too close to rank with confidence.", "The gap depends on the order: in r²SCAN and on the same k-points, another state, with opposed spins and no net moment, has a gap that is 0.16 eV wider.", "A distortion to a lower symmetry strains the crystal by up to 0.4% and shifts atoms by up to 0.01 Å, which is averaged out in the structure that is given."]}, "run_times": {"this_property": ["HSE06 single point with band energies, 2 runs (12 atoms, 45 k-points, bands at 5 k-points, spin-polarised): 3.8 to 4.0 min each on 16 vCPUs (Intel Xeon).", "PBEsol+U single point, 2 runs (12 atoms, 16 k-points, spin-polarised): 14 to 49 s each on 4 vCPUs (Intel Xeon).", "PBEsol+U search for the lowest filling of the orbitals (12 atoms, 16 k-points, spin-polarised, light settings): 56 s on 4 vCPUs (Intel Xeon).", "Together these used 2.2 vCPU-hours."]}}